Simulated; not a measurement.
{"formula": "CsRbNaAs", "space_group": "P6_3mc", "property": "relaxed structure and formation energy", "method": {"name": "r²SCAN+rVV10", "program": "dft"}, "notes": ["A learned potential took the relaxation's first steps, and DFT finished it. No distortion of lower symmetry was looked for, except any that an order of spins or orbitals brings, so the crystal may be unstable against one.", "The hull is built from a list of measured and predicted phases of these elements, in the same method. Most of those were relaxed by a learned potential and then loosely by DFT, which in a few left the potential's cell as it was.", "The formation energy is relative to bcc Cs, bcc Rb, bcc Na and grey As."], "caution": "Some of these results are doubtful; see the notes after them.", "values": {"formation_energy_eV_per_atom": -0.478, "energy_above_hull_meV_per_atom": 7, "cohesive_energy_eV_per_atom": 1.93, "band_gap_eV": 0.6, "gap_is_direct": true, "least_direct_gap_eV": 0.6, "density_g_per_cm3": 3.54, "volume_Å3_per_atom": 37.11, "magnetic_order": "none", "dimensions_of_bonding": 3, "is_polar": true, "nearest_neighbours_Å": {"Na–As": 3.12, "Rb–Na": 3.61, "Cs–As": 3.69}, "neighbours": {"Cs": "4 As (3 at 3.69 and 1 at 3.90 Å), 3 Na at 3.69 Å and 4 Rb (3 at 3.75 and 1 at 3.78 Å)", "Rb": "3 Na at 3.61 Å, 4 As (3 at 3.61 and 1 at 4.04 Å) and 4 Cs (3 at 3.75 and 1 at 3.78 Å)", "Na": "3 As at 3.12 Å and 3 Rb at 3.61 Å [NaAs₃ trigonal plane]", "As": "3 Na at 3.12 Å, 4 Rb (3 at 3.61 and 1 at 4.04 Å) and 4 Cs (3 at 3.69 and 1 at 3.90 Å)"}, "lowest_mixture_of_other_formulas": [{"formula": "Cs2NaAs", "space_group": "P6_3/mmc", "share_of_atoms": 0.5, "formation_energy_eV_per_atom": -0.493, "structure_is_by_analogy": true}, {"formula": "Rb2NaAs", "space_group": "P6_3/mmc", "share_of_atoms": 0.5, "formation_energy_eV_per_atom": -0.477, "structure_is_by_analogy": true}], "energy_above_that_mixture_meV_per_atom": 7}, "structure": {"cell": {"a": 5.41, "c": 11.71}, "sites": [["Cs", "2b", "1/3", "2/3", 0], ["Rb", "2b", "1/3", "2/3", 0.3227], ["Na", "2a", 0, 0, 0.1684], ["As", "2b", "1/3", "2/3", 0.6674]], "relaxed_in": "r²SCAN+rVV10", "before_relaxation": {"source": "a calculated one from the Open Quantum Materials Database", "space_group": "P6_3mc", "cell": {"a": 5.41, "c": 12.599}, "sites": [["Cs", "2b", "1/3", "2/3", 0], ["Rb", "2b", "1/3", "2/3", 0.3073], ["Na", "2a", 0, 0, 0.1638], ["As", "2b", "1/3", "2/3", 0.664]]}}, "notes_on_the_results": {"notes": ["With a gap as narrow as this crystal's, r²SCAN+rVV10 can put the wrong valley lowest, as it does in Ge.", "Through its 3 As, Na shares corners with 6 Na (Na–As–Na 120°). That count leaves out Cs and Rb.", "Another structure of this formula, one from OQMD in space group P-3m1, lies 7 meV per atom below the crystal. That structure has a formation energy of −0.485 eV per atom and 37.0 Å³ per atom, and is listed with 8 atoms in its primitive cell. On its own mesh of k-points, that structure's gap is 0.6 eV in r²SCAN+rVV10 (a full calculation, which looks between those k-points, may find it up to 1 eV narrower, or closed).", "No moments survive from a start with parallel spins.", "The band gap is direct, at Γ.", "At its size, the gap in r²SCAN+rVV10 is typically 20 to 40% too narrow, by our tests, and can be under half the real one."], "on_the_method": {"known_error": "On compounds with a large volume per atom in our tests, it missed measured formation enthalpies by 0.06 eV per atom and volumes by 1.7% on average. Its competing phases and elements may have used any of our builds. Put on one zero, their energies agreed within 0.13 meV per atom in nine of ten, but about one magnetic run in fifty ended in another state."}}, "run_times": {"relaxation_and_ground_state": ["The learned potential PET-MAD, first guess at the structure, which DFT may not use (8 atoms): 12 s on 4 vCPUs (AMD EPYC).", "r²SCAN+rVV10 single point (8 atoms, 50 k-points, spin-polarised): 19 s on 4 vCPUs (Intel Xeon).", "r²SCAN+rVV10 relaxation (8 atoms, 81 k-points, 7 steps): 32 s on 4 vCPUs (Intel Xeon).", "r²SCAN+rVV10 relaxation (8 atoms, 196 k-points, 3 steps): 9 s on 16 vCPUs (Intel Xeon).", "r²SCAN+rVV10 single point with band energies (8 atoms, 108 k-points, bands at 60 k-points): 12 s on 16 vCPUs (Intel Xeon).", "r²SCAN+rVV10 single point with band energies (8 atoms, 108 k-points, bands at 18 k-points): 27 s on 4 vCPUs (Intel Xeon).", "Together these used 12 vCPU-minutes."]}}